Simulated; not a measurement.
{"formula": "Ba3Pd4In4", "space_group": "I-43m", "property": "electric field gradients and quadrupole couplings", "method": {"name": "r²SCAN", "program": "our DFT code", "known_error": "In our tests on 74 crystals, 83 quadrupole couplings of various elements lay typically 10% from the measured ones, and within 25% four times in five, though small ones can be far off."}, "notes": ["The gradients are for atoms at rest. Vzz is the tensor's principal value of largest size. A coupling is the size of eQVzz/h, for the isotope's tabulated quadrupole moment Q (Stone, IAEA, INDC(NDS)-0833, 2021).", "Spin–orbit coupling is left out, which can move the gradients at and beside In. In our tests it moved some heavy elements' by next to nothing, and Bi's in Bi₂Se₃ by over half.", "The gradient at Pd is what is left of large parts that cancel. In our repeats of gradients over 0.3 × 10²¹ V/m² that passed our other checks, our DFT code's and VASP's sizes differed by over a quarter at 3 of 36 sites of Pd and 12 of 55 of Pt."], "caution": "Some of these results are doubtful; see the notes after them.", "structure": {"cell": {"a": 8.403}, "sites": [["Ba", "6b", 0, 0.5, 0.5], ["Pd", "8c", 0.1228, 0.1228, 0.1228], ["In", "8c", 0.3055, 0.3055, 0.3055]], "relaxed_in": "r²SCAN", "starting_structure": "a calculated one from the Alexandria database"}, "values": {"sites": {"Ba": {"Vzz_1e21_V_per_m2": -19.5, "asymmetry": 0.0, "isotope": "137Ba", "quadrupole_coupling_size_MHz": 111, "highest_NQR_line_MHz": 55.6}, "Pd": {"Vzz_1e21_V_per_m2": -2.7, "asymmetry": 0.0, "isotope": "105Pd", "quadrupole_coupling_size_MHz": 43.0, "highest_NQR_line_MHz": 12.9}, "In": {"Vzz_1e21_V_per_m2": -16.0, "asymmetry": 0.0, "Vzz_axis": "along ⟨111⟩ (towards a neighbouring Pd)", "isotope": "115In", "quadrupole_coupling_size_MHz": 298, "highest_NQR_line_MHz": 49.7}}}, "ground_state": {"method": "r²SCAN", "program": "our DFT code", "energy_above_hull_meV_per_atom": 53, "magnetic_order": "none"}, "notes_on_the_results": {"notes": ["Among the atoms of In, Vzz lies along 4 different directions.", "By Löwdin's projections, In's p orbital along the axis of Vzz holds 0.79 electrons, and the two across it 0.64 each on average. These counts move charge from anions to cations, so they compare only between sites with like neighbours, and to about 0.03 electron. In our tests an imbalance of under 0.2 electron followed the gradient poorly.", "At Ba and Pd, a coarser mesh of k-points may change the gradient by up to a quarter, or by 0.04 × 10²¹ V/m² where it is small.", "The remaining notes are on the crystal's structure and ground state.", "Another structure of this formula, one from Alexandria in space group Immm, lies 46 meV per atom below the crystal."]}, "run_times": {"this_property": ["Our DFT code, r²SCAN single point with electric field gradients, 2 runs (11 atoms): 26 s (7×7×7 k-mesh) and 42 s (9×9×9 k-mesh) on 4 vCPUs (Intel Xeon).", "Our DFT code, r²SCAN single point (11 atoms, 7×7×7 k-mesh): 31 s on 4 vCPUs (Intel Xeon).", "Together these used 6.6 vCPU-minutes."]}}